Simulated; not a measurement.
{"formula": "SrAlF6", "space_group": "R-3m", "property": "magnetic ground state among collinear orders", "method": {"name": "r²SCAN", "program": "dft", "known_error": "On oxides and halides that come out as metals without a U in our tests, it told rightly whether a magnet has a net moment or is an antiferromagnet in 25 of 44, and gave moments to 32 of 38 that have no magnetic order. Its competing phases and elements may have used any of our builds. Put on one zero, their energies agreed within 0.13 meV per atom in nine of ten, but about one magnetic run in fifty ended in another state."}, "notes": ["The moments are spins alone, and a site's is that within a sphere whose radius is about 0.4 of its atom's shortest bond.", "r²SCAN can give a metal moments that are too large, or that the real one lacks, and can choose the wrong order."], "caution": "Some of these results are doubtful; see the notes after them.", "values": {"magnetic_order": "ferromagnetic", "kind_of_order_is_decided_in_this_method": false, "net_moment_μB_per_formula_unit": 1.0, "magnetisation_T": 0.12, "site_moments_μB": {"F": 0.16}, "spin_polarisation_at_fermi_level_percent": -100, "whole_band_gap_of_the_insulating_spin_eV": 9.33, "list_of_orders": [{"order": "parallel spins", "energy_meV_per_magnetic_atom": 0}, {"order": "spins opposed in half of the F–F pairs at 2.60 Å", "energy_meV_per_magnetic_atom": 2.7}, {"order": "no moments", "energy_meV_per_magnetic_atom": 15.4}]}, "structure": {"cell": {"a": 6.955, "c": 6.902}, "sites": [["Sr", "3a", 0, 0, 0], ["Al", "3b", 0, 0, 0.5], ["F", "18h", 0.1184, 0.8816, 0.6577]], "relaxed_in": "r²SCAN", "starting_structure": "a calculated one from the Alexandria database"}, "ground_state": {"method": "r²SCAN", "program": "dft", "energy_above_hull_meV_per_atom": 94}, "notes_on_the_results": {"notes": ["By their coarse meshes of k-points, the list's energies can be several meV off.", "The polarisation is averaged over about 0.1 eV, and is negative since it favours the minority spin.", "The magnetic order is undecided, since the lowest states are too close to rank with confidence. One of them has opposed spins and no net moment, and the values are for another.", "This is the lowest state found from 12 collinear starts. The list's distances and energies, per F, are from rougher runs with fewer k-points, on the structure relaxed from parallel spins. With the two compared states relaxed and with the full k-points, the best other state lies 2.3 meV per F higher.", "It is a half-metal, with its gap in the majority spin. The crystal's carriers and moments are those of holes in its anions' p bands. A functional without exact exchange spreads such holes too far, and so can a hybrid on the same symmetric structure. A real crystal would probably trap them, on single anions or in bonds between two, and not be a magnetic metal."]}}